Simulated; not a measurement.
{"formula": "YbSc3(BO3)4", "space_group": "P-1", "property": "orbital make-up of the electronic states", "method": {"name": "r²SCAN, with Löwdin's projections of the states", "program": "our DFT code", "known_error": "In our tests on 61 crystals, our DFT code and VASP agreed within 0.05 eV on a centre and 1 point on a share nine times in ten, but another choice of orbitals often changes a share by 10 to 60% of itself, and typically moves a centre by 0.1 eV, or by 0.3 for an early metal's d and 0.7 for a metal's p."}, "notes": ["Our DFT code projects the states on free atoms' orbitals, made orthogonal by Löwdin's method, and our own script averages over energy, so counts and shares are approximate.", "A shell's centre is the mean energy of the middle 80% of its filled states, over all its element's atoms, and its marks are the means around their 10% and 90% points. Its count includes its share of the bonds, so a formally empty shell has one too.", "What a shell has below the lowest energy that is counted, as in the 2s bands of N, O and F, is left out, so its count can be short.", "Energies are from the valence-band top, and states are counted down to −12 eV. A shell may have gaps between its marks, so its centre is a mean and needn't be a level. Weight in a distant band can pull a mark far out, and the centre too.", "The shares of the highest filled and the lowest empty state are means over any states that are degenerate with them. Those within 0.3 eV can differ, since a flatter band nearby can outweigh that state.", "The rest of the states lies in shells that aren't named, such as most elements' outer s, or in no orbital, as between the atoms. Most metals' empty p shells aren't projected on, so their neighbours' counts and shares take in part of that weight.", "The d shells of Yb and Sc are wide enough to take in part of the neighbours' states, so their weight in the filled states can be too high.", "These states are calculated without spin–orbit coupling, which would split Yb 4f.", "The remaining notes are on the crystal's structure and ground state.", "r²SCAN binds trivalent Yb too weakly, by about 0.6 eV for each Yb atom beyond its usual error, and divalent YbCl₂ by 0.4, in our tests against measurement. It also puts Yb's filled 4f levels too high, which narrows the gap of a compound of divalent Yb or closes it.", "Beside the open 4f shell of trivalent Ce, Eu or Yb, the gap in r²SCAN usually opens at the 4f levels, and was 4 to 8 times too narrow in our tests on five oxides.", "With spin–orbit coupling a gap in r²SCAN is usually too narrow, so it needn't be nearer the real one than the gap without.", "r²SCAN can choose the wrong magnetic order, or give one to a crystal that really has none."], "caution": "The crystal's structure or ground state is in some doubt; see the notes after the results.", "values": {"filled_shells": {"Yb 5d": {"electrons_per_atom": 1.1, "centre_eV": -3.57, "lower_mark_eV": -5.9, "upper_mark_eV": -1.4}, "Yb 4f": {"electrons_per_atom": 13.0, "centre_eV": -1.28, "lower_mark_eV": -2.4, "upper_mark_eV": -0.3}, "Sc 3d": {"electrons_per_atom": 1.1, "centre_eV": -3.27, "lower_mark_eV": -5.7, "upper_mark_eV": -1.2}, "B 2p": {"electrons_per_atom": 1.0, "centre_eV": -4.65, "lower_mark_eV": -5.4, "upper_mark_eV": -3.1}, "O 2p": {"electrons_per_atom": 4.9, "centre_eV": -2.91, "lower_mark_eV": -5.7, "upper_mark_eV": -0.8}}, "shares_within_0.3_eV_of_the_valence_band_top_percent": {"Yb 4f": 71, "O 2p": 27, "Sc 3d": 1, "the rest": 1}, "shares_within_0.3_eV_of_the_conduction_band_bottom_percent": {"Yb 4f": 92, "O 2p": 7, "the rest": 1}, "shares_of_the_highest_filled_state_percent": {"Yb 4f": 54, "O 2p": 44, "the rest": 1}, "shares_of_the_lowest_empty_state_percent": {"Yb 4f": 92, "O 2p": 6, "the rest": 1}, "other_spins_edge_below_the_valence_band_top_eV": 0.3, "other_spins_edge_above_the_conduction_band_bottom_eV": 3.52, "top_and_bottom_have_opposite_spins": false}, "structure": {"cell": {"a": 4.801, "b": 5.872, "c": 7.607, "alpha": 104.98, "beta": 90.14, "gamma": 90.26}, "sites": [["Yb", "1a", 0, 0, 0], ["Sc", "1b", 0, 0, 0.5], ["Sc", "1e", 0.5, 0.5, 0], ["Sc", "1h", 0.5, 0.5, 0.5], ["B", "2i", 0.0025, 0.4955, 0.7471], ["B", "2i", 0.4977, 0.9973, 0.2573], ["O", "2i", 0.1434, 0.3542, 0.6018], ["O", "2i", 0.1518, 0.6314, 0.8917], ["O", "2i", 0.2116, 0.9965, 0.2603], ["O", "2i", 0.285, 0.4953, 0.2503], ["O", "2i", 0.3531, 0.8537, 0.6047], ["O", "2i", 0.3676, 0.1485, 0.8879]], "relaxed_in": "r²SCAN", "starting_structure": "a guess, made by putting other elements into another crystal's structure, and relaxing or resizing it with learned potentials"}, "ground_state": {"method": "r²SCAN", "program": "our DFT code", "energy_above_hull_meV_per_atom": 12, "magnetic_order": "ferromagnetic", "kind_of_order_is_decided_in_this_method": false}, "notes_on_the_results": {"notes": ["The remaining notes are on the crystal's structure and ground state.", "Learned potentials relaxed some other structures of this formula and put them higher, and DFT didn't calculate them, so one may still be lower.", "The magnetic order is undecided, since the lowest states are too close to rank with confidence.", "The gap depends on the order: in r²SCAN and on the same k-points, another state, with opposed spins and no net moment, has a gap that is 0.07 eV wider."]}, "run_times": {"this_property": ["Our DFT code, r²SCAN single point with density of states (20 atoms, 120 k-points, 960-point k-mesh for the density of states, spin-polarised): 12 min on 16 vCPUs (Intel Xeon).", "Our DFT code, r²SCAN single point with density of states (20 atoms, 432 k-points, 960-point k-mesh for the density of states, spin-polarised): 12 min on 32 vCPUs (Intel Xeon).", "Our DFT code, r²SCAN single point with density of states, with its SCF unconverged (20 atoms, 432 k-points, 960-point k-mesh for the density of states, spin-polarised): 8.5 min on 16 vCPUs (Intel Xeon).", "Together these used 12 vCPU-hours."]}}